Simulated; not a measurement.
{"formula": "V4P3", "space_group": "C2/m", "property": "orbital make-up of the electronic states", "method": {"name": "r²SCAN, with Löwdin's projections of the states", "program": "our DFT code", "known_error": "In our tests on 61 crystals, our DFT code and VASP agreed within 0.05 eV on a centre and 1 point on a share nine times in ten, but another choice of orbitals often changes a share by 10 to 60% of itself, and typically moves a centre by 0.1 eV, or by 0.3 for an early metal's d and 0.7 for a metal's p."}, "notes": ["Our DFT code projects the states on free atoms' orbitals, made orthogonal by Löwdin's method, and our own script averages over energy, so counts and shares are approximate.", "A shell's centre is the mean energy of the middle 80% of its filled states, over all its element's atoms, and its marks are the means around their 10% and 90% points. Its count includes its share of the bonds, so a formally empty shell has one too.", "Energies are from the Fermi level, and states are counted down to −17 eV. A shell may have gaps between its marks, so its centre is a mean and needn't be a level. Weight in a distant band can pull a mark far out, and the centre too.", "Densities of states are of both spins, and are converged to about 5%, except beside narrow peaks and in dips. Those at the Fermi level are averaged over about 0.1 eV, so beside a steep edge they take in its tail.", "The rest of the states lies in shells that aren't named, such as most elements' outer s, or in no orbital, as between the atoms. Most metals' empty p shells aren't projected on, so their neighbours' counts and shares take in part of that weight.", "The remaining notes are on the crystal's structure and ground state.", "r²SCAN can give a metal moments that are too large, or that the real one lacks, and can choose the wrong order."], "structure": {"cell": {"a": 13.344, "b": 3.204, "c": 8.896, "beta": 99.4}, "sites": [["V", "2a", 0, 0, 0], ["V", "2c", 0, 0, 0.5], ["V", "4i", 0.2231, 0, 0.1642], ["V", "4i", 0.3425, 0, 0.56], ["V", "4i", 0.4392, 0, 0.2714], ["P", "4i", 0.0699, 0, 0.2643], ["P", "4i", 0.1792, 0, 0.6515], ["P", "4i", 0.364, 0, 0.0144]], "relaxed_in": "r²SCAN", "starting_structure": "a guess, made by putting other elements into another crystal's structure, and relaxing or resizing it with learned potentials"}, "values": {"filled_shells": {"V 3d": {"electrons_per_atom": 4.1, "centre_eV": -2.2, "lower_mark_eV": -5.7, "upper_mark_eV": -0.4}, "P 3p": {"electrons_per_atom": 3.8, "centre_eV": -4.38, "lower_mark_eV": -6.4, "upper_mark_eV": -2.4}}, "states_at_the_fermi_level_per_eV_per_atom": 0.53, "mean_states_per_eV_per_atom_in_ranges_from_the_fermi_level": {"−1.5 to 0 eV": 0.7, "−0.3 to 0 eV": 0.56, "0 to 0.3 eV": 0.49, "0 to 1.5 eV": 0.79}, "shares_at_the_fermi_level_percent": {"V 3d": 89, "P 3p": 6, "the rest": 5}, "states_at_the_fermi_level_per_eV_per_atom_of_its_element": {"V 3d": 0.82, "P 3p": 0.08}}, "ground_state": {"method": "r²SCAN", "program": "our DFT code", "energy_above_hull_meV_per_atom": 12, "magnetic_order": "antiferromagnetic"}, "notes_on_the_results": {"notes": ["Within 1.5 eV of the Fermi level the density of states, per eV and atom and averaged over about 0.1 eV, is highest (1.22) at +1.40 eV. Within 1.5 eV of the Fermi level it is lowest (0.47) at +0.20 eV.", "The remaining notes are on the crystal's structure and ground state.", "The crystal lies 12 meV per atom above another structure of this formula, one from the Materials Project in space group Cmcm."]}, "run_times": {"this_property": ["Our DFT code, r²SCAN single point with density of states (28 atoms, 132 k-points, 800-point k-mesh for the density of states, spin-polarised): 2.6 min on 16 vCPUs (AMD EPYC)."]}}